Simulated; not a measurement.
{"formula": "YRu4Si2", "space_group": "P4_2/mnm", "property": "plasma frequency and Fermi velocity", "method": {"name": "r²SCAN", "program": "The DFT code and BoltzTraP2 26.3.1", "known_error": "In our tests on 28 metals, its plasma frequencies missed the measured ones by 13% in the median and were mostly too high, most of all in the magnets Fe and FeSn, at 1.7 and 2.6 times the measured."}, "notes": ["BoltzTraP2 interpolated the bands from 1650 irreducible k-points. The sums over the Fermi surface are at 300 K, without spin–orbit coupling. The plasma frequency is Drude's, unscreened. All electrons are taken to have one mean free path λ, which isn't calculated. Correlations that make electrons heavier are left out."], "structure": {"cell": {"a": 7.469, "c": 3.844}, "sites": [["Y", "2a", 0, 0, 0], ["Ru", "8i", 0.1591, 0.5786, 0], ["Si", "4f", 0.2816, 0.2816, 0]], "relaxed_in": "r²SCAN", "starting_structure": "a calculated one from the Alexandria database"}, "values": {"plasma_frequency_eV": 2.91, "rms_fermi_velocity_1e5_m_per_s": 2.49, "resistivity_times_mean_free_path_1e-16_ohm_m2": 16.3, "lowest_plasma_frequency_eV": 2.87, "highest_plasma_frequency_eV": 2.93, "resistivity_times_mean_free_path_along_best_axis_1e-16_ohm_m2": 15.5, "resistivity_times_mean_free_path_along_worst_axis_1e-16_ohm_m2": 18.1}, "ground_state": {"method": "r²SCAN", "program": "dft", "energy_above_hull_meV_per_atom": 53, "magnetic_order": "none"}, "notes_on_the_results": {"notes": ["The plasma frequency is 2.93 eV in the ab plane and 2.87 along c, with a root mean square of 2.91. On their own k-mesh, these sums have 0.80 states per eV and atom at the Fermi level.", "The resistivity times λ is 15.5 × 10⁻¹⁶ Ω m² in the ab plane and 18.1 along c, with a harmonic mean of 16.3."]}, "run_times": {"this_property": ["r²SCAN single point with band energies (14 atoms, 216 k-points, bands at 48 k-points): 19 s on 4 vCPUs (AMD EPYC).", "r²SCAN single point with band energies, 9 runs (14 atoms, 216 k-points): from 11 s (bands at 110 k-points) to 46 s (bands at 644 k-points) on 16 vCPUs, summing to 3.3 min.", "BoltzTraP2, band interpolation and Boltzmann transport, 5 runs (14 atoms): from 4 s (10 bands, 48 irreducible k-points) to 25 s (12 bands, 1,650 irreducible k-points) on 4 vCPUs (Intel Xeon), summing to 46 s.", "Together these used 57 vCPU-minutes."]}}